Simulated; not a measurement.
{"series": "Selective deposition: each precursor, with no inhibitor, on two surfaces. The first is bare Ru(0001), and the second is amorphous SiO₂ with 4.1 Si–CH₃ per nm²", "what_changes": "the precursor", "about": "These values are gathered from the members' own records, and the series may have further members that aren't given here. A pair of members is compared in the methods that have both. The methods disagree on it if two put it in opposite orders, each by more than any stated margin, and it's otherwise too close to tell if one is within that margin. Signs are counted likewise. A percentage is null where the mean size is within the margin. Agreement between methods doesn't show that they're right.", "quantities": [{"quantity": "log₁₀ of the precursor's uptake on the first surface over that on the second, at 250 °C", "methods_and_checks": ["Plane-wave PAW DFT, on periodic slabs. Learned potentials quenched any glass and proposed the poses and paths, and r²SCAN+rVV10 refined the lowest, so it gives the structures, bond lengths and charges. The other functionals' energies are single points on those structures, with hybrids only where the slab has a gap. A lower pose or path may exist, and only a few sorts of first reaction were searched. Rates are by transition-state theory, with the precursor at 10 Pa, and some vibrations only estimated. They can't exceed the collisions, so methods that reach that limit agree whatever their barriers. The precursor's uptake is how often an empty site gains it for at least a second. Where the bound molecule stays that long, every collision is assumed to count, less any that a calculated saddle before that state turns back. Otherwise it's the collisions times the chance of its likeliest reaction that leaves its central atom there. It has a range where a product can fall back or carry that atom off, or where the whole molecule, if it ignored its neighbours, would fill most sites but leaves within a second, as the further step that uses that state up takes a second or no time. Where r²SCAN+rVV10 has a by-product leave within that second, its calculated exit is the further step, and gives no range. A method that gives a member such a range has no value for it, so the tallies leave it out, and can overstate the agreement. An H that splits off on a metal is assumed not to return. rev-vdW-DF2 and optB88-vdW are close kin, so their agreement shows little. A star marks what is bound to the surface, and ·H a molecule or ligand that has taken up a hydrogen. This method's transition states missed our check against measurements: r²SCAN+rVV10 put 18 of 19, mostly of small molecules on silicon and metals, lower against the gas than experiments do, and was off by 0.38 eV on average (76% of their mean size, or 3.7 decades in a rate at 250 °C), and rev-vdW-DF2 by 0.30 eV (59%). A second check judged r²SCAN+rVV10's mean errors by pass marks that we fixed beforehand. Its measurements are mostly of small molecules, and its desorptions mostly of weakly bound ones, near 200 K. The 55 free-energy barriers to desorption from metals were 22% off, mostly too high, which passes, but is no better than guessing one value for all (rev-vdW-DF2 was 30% off, mostly too low, and misses). Without Au and Ag r²SCAN+rVV10's error is 32%, which would miss. The 31 on bare oxides and graphite were 18% off, which passes (rev-vdW-DF2 was 29% off, and misses). The 20 prefactors of desorption were 1.5 decades off, mostly too high, which only just passes, but is no better than guessing one value for all. The 16 free-energy barriers to a first reaction on metals were 26% off, mostly too low, which misses (rev-vdW-DF2 was 26% off, mostly too low, and misses). The 14 free-energy barriers to a layer's decomposition on metals were 51% off, mostly too high, which misses, and is no better than guessing one value for all (rev-vdW-DF2 was 50% off, and misses). The worst was four times too high, in a perfect layer that left its fragments no free site, and 3 more layers gave no value. The 10 chances that a precursor reacts at a collision were 4.2 decades off, too high in 8, which misses, and is no better than guessing one value for all (rev-vdW-DF2 was 4.0 decades off, too high in 8, and misses). About half of those references are our estimates from the dose that saturates a face, whereas the calculation is for its best site. The 12 chances that H₂ or CH₄ reacts at a collision with a metal were 1.6 decades off, too high in 12, which passes (rev-vdW-DF2 was 1.0 decades off, too high in 10, and passes). The 43 full layers' densities were 27% off, which misses. On metals the outcome was right for 42 of 43 molecules that react on heating, and 18 of 27 that leave whole, which misses. Another 5 of its slowest cases hadn't ended. No rate was checked for a precursor of Mo, Ru or Hf, on a native oxide, or for any precursor on a layer. Such calculations failed our test of whether they predict a measured selectivity. A kinetic rule, which we fixed beforehand, turned their energies into a call of growth on one surface, on the other, or with no selectivity. It was right for 22 of 50 published cases (44%), where always saying “no selectivity” is right for 25. Of the 25 selective cases it got 6 and had 3 backwards, and it called 9 of the other 25 selective. Where all the functionals agreed it was right for 19 of 38. On 24 further cases it got 11, as does that same guess. This tests the slabs, the energies and that rule together, and says nothing of any one energy's accuracy. The simpler comparisons of rates that are given here weren't tested themselves, and neither they nor the methods' agreement should be read as a forecast of whether or where a film grows. Each surface is one small, ideal patch, which is taken to stay as it is. A rate is that of the most reactive site that was found, however scarce, so a face with few such sites can seem as reactive as one with many. Steps, grain boundaries, dirt, later reactions, the precursor's decomposition in the gas and the growth of nuclei are left out, so a ratio of first steps' rates isn't a film's selectivity."], "members": [{"member": "Ru(tmm)(CO)₃ [tricarbonyl(trimethylenemethane)ruthenium]", "note": "By r²SCAN+rVV10, on Ru(0001) the precursor binds by 4.2 eV and stays, and is assumed to be taken up at every collision, which is an upper limit, as any barrier on its way in is left out. On Ru(0001) its bound state already has a bond far longer than in the gas, and so is partly reacted. On methylated SiO₂ the precursor is taken up by reacting (Ru(tmm)(CO)₃ → Ru(tmm)(CO)₂* + CO), at under 10^-10 s⁻¹. On methylated SiO₂ that reaction may have an easier way than the one that is given, so the rate may be too low. Its calculated uptake is at least tenfold faster on Ru(0001) by all 3 methods. Its binding on Ru(0001) has these doubts. The bound molecule has a bond far longer than in the gas (Ru–C, by 61%), so it's only loosely called whole. Its binding, and the barriers that count from it, are those of a molecule that has already opened or partly come apart. Its reaction on methylated SiO₂ has these doubts. Its saddle is very loose, or another motion's.", "r²SCAN+rVV10": 16.2, "rev-vdW-DF2": 16.1, "optB88-vdW": 12.9}, {"member": "RuO₄ [ruthenium tetroxide]", "note": "By r²SCAN+rVV10, on Ru(0001) the precursor binds by 4.8 eV and stays, and is assumed to be taken up at every collision, which is an upper limit, as any barrier on its way in is left out. On methylated SiO₂ the precursor is taken up by reacting (C–H* + RuO₄ → C–(RuO₄·H)*), at about 10^-7 s⁻¹. On methylated SiO₂ a reaction whose path wasn't found could be faster. Its calculated uptake is at least tenfold faster on Ru(0001) by all 3 methods. Its binding on Ru(0001) has these doubts. The search for poses also met a reacted state (RuO₄ → RuO₂* + O* + O*) at about -6.7 eV in r²SCAN+rVV10, below the bound molecule and every product on the surface that is given. No path to it is given, so the molecule may be held more firmly than these values and rates suggest. One of its paths starts from a minimum at about -5.3 eV in r²SCAN+rVV10, which lies below the bound molecule but wasn't counted as whole. A molecule that settles there is held more firmly, and may face higher barriers, than is given. Its binding on methylated SiO₂ has these doubts. The search for poses also met a reacted state (RuO₄ → RuO₄(CH₃)*, with what it took from the face in brackets) at about -2.4 eV in r²SCAN+rVV10, below the bound molecule and every product on the surface that is given. No path to it is given, so the molecule may be held more firmly than these values and rates suggest. Its reaction on methylated SiO₂ has these doubts. Its reaction energy is that of a lower form of the product, to which no way was calculated.", "r²SCAN+rVV10": 11.7, "rev-vdW-DF2": 12.3, "optB88-vdW": 11.0}]}, {"quantity": "the precursor's binding energy on the first clean surface less that on the second, in eV, which is negative where the first binds it more strongly", "methods_and_checks": ["Plane-wave PAW DFT, on periodic slabs. Learned potentials quenched any glass and proposed the poses and paths, and r²SCAN+rVV10 refined the lowest, so it gives the structures, bond lengths and charges. The other functionals' energies are single points on those structures, with hybrids only where the slab has a gap. A lower pose or path may exist, and only a few sorts of first reaction were searched. This method's transition states missed our check against measurements: r²SCAN+rVV10 put 18 of 19, mostly of small molecules on silicon and metals, lower against the gas than experiments do, and was off by 0.38 eV on average (76% of their mean size, or 3.7 decades in a rate at 250 °C), and rev-vdW-DF2 by 0.30 eV (59%). A second check judged r²SCAN+rVV10's mean errors by pass marks that we fixed beforehand. Its measurements are mostly of small molecules, and its desorptions mostly of weakly bound ones, near 200 K. The 55 free-energy barriers to desorption from metals were 22% off, mostly too high, which passes, but is no better than guessing one value for all (rev-vdW-DF2 was 30% off, mostly too low, and misses). Without Au and Ag r²SCAN+rVV10's error is 32%, which would miss. The 31 on bare oxides and graphite were 18% off, which passes (rev-vdW-DF2 was 29% off, and misses). The 20 prefactors of desorption were 1.5 decades off, mostly too high, which only just passes, but is no better than guessing one value for all. The 16 free-energy barriers to a first reaction on metals were 26% off, mostly too low, which misses (rev-vdW-DF2 was 26% off, mostly too low, and misses). The 14 free-energy barriers to a layer's decomposition on metals were 51% off, mostly too high, which misses, and is no better than guessing one value for all (rev-vdW-DF2 was 50% off, and misses). The worst was four times too high, in a perfect layer that left its fragments no free site, and 3 more layers gave no value. The 10 chances that a precursor reacts at a collision were 4.2 decades off, too high in 8, which misses, and is no better than guessing one value for all (rev-vdW-DF2 was 4.0 decades off, too high in 8, and misses). About half of those references are our estimates from the dose that saturates a face, whereas the calculation is for its best site. The 12 chances that H₂ or CH₄ reacts at a collision with a metal were 1.6 decades off, too high in 12, which passes (rev-vdW-DF2 was 1.0 decades off, too high in 10, and passes). The 43 full layers' densities were 27% off, which misses. On metals the outcome was right for 42 of 43 molecules that react on heating, and 18 of 27 that leave whole, which misses. Another 5 of its slowest cases hadn't ended. No rate was checked for a precursor of Mo, Ru or Hf, on a native oxide, or for any precursor on a layer. These are calculated steps on ideal slabs, and no forecast of whether or where a film grows, even where the methods agree. A rule that we built on such steps called 22 of 50 published cases of selective deposition rightly (44%), where always saying “no selectivity” gets 25."], "members": [{"member": "Ru(tmm)(CO)₃ [tricarbonyl(trimethylenemethane)ruthenium]", "note": "Its binding on Ru(0001) has these doubts. The bound molecule has a bond far longer than in the gas (Ru–C, by 61%), so it's only loosely called whole. Its binding, and the barriers that count from it, are those of a molecule that has already opened or partly come apart.", "r²SCAN+rVV10": -3.63, "rev-vdW-DF2": -3.05, "optB88-vdW": -2.49}, {"member": "RuO₄ [ruthenium tetroxide]", "note": "Its binding on Ru(0001) has these doubts. The search for poses also met a reacted state (RuO₄ → RuO₂* + O* + O*) at about -6.7 eV in r²SCAN+rVV10, below the bound molecule and every product on the surface that is given. No path to it is given, so the molecule may be held more firmly than these values and rates suggest. One of its paths starts from a minimum at about -5.3 eV in r²SCAN+rVV10, which lies below the bound molecule but wasn't counted as whole. A molecule that settles there is held more firmly, and may face higher barriers, than is given. Its binding on methylated SiO₂ has these doubts. The search for poses also met a reacted state (RuO₄ → RuO₄(CH₃)*, with what it took from the face in brackets) at about -2.4 eV in r²SCAN+rVV10, below the bound molecule and every product on the surface that is given. No path to it is given, so the molecule may be held more firmly than these values and rates suggest.", "r²SCAN+rVV10": -4.21, "rev-vdW-DF2": -3.66, "optB88-vdW": -3.5}]}]}